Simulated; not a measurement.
{"formula": "KPb2Cl5", "space_group": "P2_1/c", "property": "an insulator's quasiparticle gap, as photoemission measures it", "method": {"name": "G₀W₀, starting from the crystal as relaxed in r²SCAN+rVV10", "program": "dft", "settings": {"start": "PBE"}, "as_run": ["G₀W₀ from PBE, by the DFT code, on the structure that r²SCAN+rVV10 relaxed in the DFT code, with the screening's full dependence on frequency and without spin–orbit coupling or phonons."], "by_quantity": ["band gap, least direct gap: G₀W₀ from PBE"], "in_general": "One step of many-body perturbation theory corrects a starting functional's band edges for screened exchange and correlation. Excitons, phonons and spin–orbit coupling, which usually lower absorption edges, are left out. Started from r²SCAN it averaged 0.1 eV above 24 simple solids' measured gaps, and started from HSE06 0.3, scattering by 0.2. From r²SCAN, shallow filled d levels left gaps too narrow, by 1.4 eV in CuCl and 0.5 in ZnO, probably partly because our basis is incomplete. The DFT code calculates the quasiparticle levels. Our own scripts extrapolate them in plane waves and k-points, interpolate the corrections onto the crystal's denser bands, and for heavy atoms may estimate spin–orbit coupling from its effect in r²SCAN.", "caveats": ["One step of GW depends on its start. From PBE it usually leaves gaps too narrow, most with shallow filled d levels, or where it more than doubles PBE's gap."]}, "notes": ["G₀W₀ from PBE, by the DFT code, on the structure that r²SCAN+rVV10 relaxed in the DFT code, with the screening's full dependence on frequency and without spin–orbit coupling or phonons."], "values": {"band_gap_by_G₀W₀_from_PBE_in_eV": 5.34, "least_direct_gap_by_G₀W₀_from_PBE_in_eV": 5.48, "excess_of_the_least_direct_gap_over_the_band_gap_by_G₀W₀_from_PBE_in_eV": 0.15}, "structure": {"cell": {"a": 8.81, "b": 7.871, "c": 12.409, "beta": 89.98}, "sites": [["K", "4e", 0.0088, 0.0513, 0.3302], ["Pb", "4e", 0.2449, 0.5689, 0.4931], ["Pb", "4e", 0.5065, 0.0124, 0.3248], ["Cl", "4e", 0.0422, 0.1786, 0.0843], ["Cl", "4e", 0.2638, 0.6891, 0.7222], ["Cl", "4e", 0.2702, 0.156, 0.8113], ["Cl", "4e", 0.2747, 0.5386, 0.9988], ["Cl", "4e", 0.4571, 0.1671, 0.0978]], "relaxed_in": "r²SCAN+rVV10", "starting_structure": "a measured one from the Crystallography Open Database"}, "notes_on_the_results": {"notes": ["Band gap by G₀W₀: 5.34 eV, indirect, from Γ to the zone-boundary point k = (0, 0.5, 0.5). The least direct gap is 5.48 eV, at a point near k = (0.06, 0.25, 0.2). Here k is in the reciprocal axes of the conventional cell.", "In PBE, G₀W₀'s two edge states lie 3.64 eV apart. With bare exact exchange in place of PBE's exchange and correlation they would lie 10.7 eV apart, so screening takes back 5.3 eV. The quasiparticles' weights Z are 0.77 at the top and 0.81 at the bottom.", "Convergence: 8 k-points, with the screening and the empty bands cut off at 100 eV, give an unconverged 5.06 eV. Extrapolating the mesh, from 4 and 8 points, changes that by −0.01 eV. Extrapolating the basis, by runs with harder PAW files and cutoffs of up to 260 eV on a coarser mesh, and by a remainder that is fitted to higher cutoffs in small cells, changes it by +0.28 eV. The numerical error is about ±0.07 eV, mostly from the basis.", "Spin–orbit coupling narrows r²SCAN's gap by 0.67 eV."], "on_the_method": {"caveats": ["The numerical error is about ±0.07 eV, mostly from the basis."], "uncertainty_of_the_calculation": {"band gap": "0.07 eV"}}}, "run_times": {"this_calculation": ["G₀W₀@PBE quasiparticle energies with their ground state, 2 runs (32 atoms): 3.2 min (1 k-point, 2,278 bands, 105 eV screening cutoff) and 24 min (4 k-points, 2,098 bands, 100 eV screening cutoff) on 16 vCPUs (AMD EPYC).", "G₀W₀@PBE quasiparticle energies with their ground state, 3 runs (32 atoms): from 7.5 min (1 k-point, 4,318 bands, 165 eV screening cutoff) to 32 min (1 k-point, 8,368 bands, 260 eV screening cutoff) on 60 vCPUs (AMD EPYC), summing to 54 min.", "G₀W₀@PBE quasiparticle energies with their ground state (32 atoms, 1 k-point, 2,098 bands, 100 eV screening cutoff): 25 min on 4 vCPUs (Intel Xeon).", "r²SCAN+rVV10 single point with band energies (32 atoms, 18 k-points, bands at 1 k-point): 30 s on 16 vCPUs (AMD EPYC).", "r²SCAN single point, 2 runs (32 atoms): 13 s (48 k-points) and 26 s (18 k-points) on 16 vCPUs (Intel Xeon).", "r²SCAN single point with band energies, 4 runs (32 atoms, 18 k-points): from 10 s (bands at 4 k-points) to 74 s (bands at 45 k-points) on 16 vCPUs, summing to 2.6 min.", "r²SCAN+SOC single point with band energies (32 atoms, 18 k-points, with a search for the band edges over many further k-points): 62 min on 16 vCPUs (AMD EPYC).", "Together these used 81 vCPU-hours."]}}